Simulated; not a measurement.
{"formula": "AgIn2Te4", "space_group": "I-4", "property": "optical response and colour of a metal", "method": {"name": "r²SCAN+rVV10", "program": "dft", "known_error": "In our tests on 21 metals, its reflectance near 633 nm missed the measured one by 4 percentage points in the median, but by 19 to 28 in copper, TiN and AuAl₂, and in an earlier test by 38 in VN."}, "notes": ["The spectrum is that of independent particles, without local fields or spin–orbit coupling. The free electrons' damping isn't calculated, but taken as 0.1 eV. The transitions between bands are smeared by 0.1 eV, and their lifetimes, which would smooth peaks and dips, are left out.", "A reflectance is a flat surface's at normal incidence, and the colour is that of its mirror reflection in daylight. They and ε are means over polarisations. The film is free-standing and has that mean ε, and the sunlight is AM1.5G. The sphere is far smaller than the wavelength, and a value for a range is a mean over photon energy.", "The lowest plasmon is taken as the first energy at which ε₁ rises through zero with an ε₂ under 2, or under 5 if that zero is sharp. The strongest peak of energy loss can lie far higher. Over 8 eV ε₁ often grazes zero, so the plasmon can be many eV wide, and another zero could have counted. Its energy hasn't been tested against measurement."], "values": {"unscreened_plasma_energy_of_free_electrons_eV": 2.71, "least_unscreened_plasma_energy_over_polarisations_eV": 2.65, "polarisation_of_plasmon_and_onset": "none, as they are those of the mean ε", "lowest_plasmon_eV": 14.07, "interband_onset_eV": null, "reflectance_percent": {"450 nm": 32, "550 nm": 32, "633 nm": 24, "650 nm": 23}, "permittivity_at_633_nm": {"ε1": 8.5, "ε2": 1.4}, "interband_ε2": {"0.5 eV": 10, "0.75 eV": 9.7, "1 eV": 4.6, "1.25 eV": 2.0, "1.5 eV": 1.4, "2 eV": 1.4, "3 eV": 7.1, "5 eV": 9.8}, "colour_CIELAB": {"L*": 62, "a*": -6, "b*": -1, "C*": 6}, "sunlight_absorbed_by_an_opaque_piece_percent": 69, "daylight_through_a_10_nm_film_percent": 55, "width_of_hyperbolic_range_eV": 0.0, "absorption_of_a_small_sphere_in_water_um2_per_um3": {"400 to 700 nm": 7.9, "700 to 1350 nm": 10}, "mean_interband_ε2_from_800_to_2500_nm": 5.4}, "structure": {"cell": {"a": 6.138, "c": 12.428}, "sites": [["Ag", "2a", 0, 0, 0], ["In", "2b", 0, 0, 0.5], ["In", "2c", 0, 0.5, 0.25], ["Te", "8g", 0.215, 0.2773, 0.8626]], "relaxed_in": "r²SCAN+rVV10", "starting_structure": "a calculated one from the Open Quantum Materials Database"}, "ground_state": {"method": "r²SCAN+rVV10", "program": "dft", "energy_above_hull_meV_per_atom": 65, "magnetic_order": "none"}, "notes_on_the_results": {"notes": ["The free electrons' plasma energy is 2.71 eV (2.7 across c and 2.8 along c). The mean ε₁ first rises through zero at 1.19 eV, but with an ε₂ of 3.1 that is too damped to count as a plasmon. With such a loss a zero counts only if its width is under a fifth of its energy, and this one's width is 0.43 eV. The lowest zero that is sharp, or has little loss, is the plasmon at 14.07 eV.", "Up to 8 eV, the mean ε₂ of the transitions between bands has a local peak of 11 at 4.3 eV. It is already over 1 at 0.3 eV, the lowest energy that is looked at, so no onset is given. A clear window, in which it stays under 1 just above the plasmon, is looked for only where the plasmon lies under 5 eV.", "Between 0.5 and 5 eV, a small sphere of it in water absorbs with its most prominent peak at 1.08 eV, where its cross-section for each volume is 22 μm² per μm³ and ε is −1.7 + 3.5i for the polarisation that absorbs most. By 5 eV that cross-section has risen further, to 45. The sphere's plasmon needs ε₁ near −3.5 and a small ε₂.", "From 4.83 eV to 5.40 eV, ε₁ is negative for one polarisation and positive for another. But to count as hyperbolic it has to be larger in size than ε₂ in both, and no such range is 0.05 eV wide. Within that stretch it comes nearest at 5.26 eV, where ε is −0.77 + 8.8i across c and 0.87 + 10i along c."]}, "run_times": {"this_property": ["r²SCAN+rVV10 single point with independent-particle optics (7 atoms, 245 k-points, 118 bands, k·p interpolation between the k-points): 1.7 min on 4 vCPUs (AMD EPYC)."]}}